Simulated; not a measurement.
{"formula": "WCoP2", "space_group": "P6_3/mmc", "property": "optical response and colour of a metal", "method": {"name": "r²SCAN", "program": "dft", "known_error": "In our tests on 21 metals, its reflectance near 633 nm missed the measured one by 4 percentage points in the median, but by 19 to 28 in copper, TiN and AuAl₂, and in an earlier test by 38 in VN."}, "notes": ["The spectrum is that of independent particles, without local fields or spin–orbit coupling. The free electrons' damping isn't calculated, but taken as 0.1 eV. The transitions between bands are smeared by 0.1 eV, and their lifetimes, which would smooth peaks and dips, are left out.", "A reflectance is a flat surface's at normal incidence, and the colour is that of its mirror reflection in daylight. They and ε are means over polarisations. The film is free-standing and has that mean ε, and the sunlight is AM1.5G. The sphere is far smaller than the wavelength, and a value for a range is a mean over photon energy. The dip is the lowest clear local minimum from 390 to 750 nm, and its place is only rough.", "The lowest plasmon is taken as the first energy at which ε₁ rises through zero with an ε₂ under 2, or under 5 if that zero is sharp. The strongest peak of energy loss can lie far higher. Over 8 eV ε₁ often grazes zero, so the plasmon can be many eV wide, and another zero could have counted. Its energy hasn't been tested against measurement."], "structure": {"cell": {"a": 3.29, "c": 11.154}, "sites": [["W", "2b", 0, 0, 0.25], ["Co", "2a", 0, 0, 0], ["P", "4f", "1/3", "2/3", 0.1086]], "relaxed_in": "r²SCAN", "starting_structure": "a calculated one from the Open Quantum Materials Database"}, "values": {"unscreened_plasma_energy_of_free_electrons_eV": 4.44, "least_unscreened_plasma_energy_over_polarisations_eV": 4.03, "polarisation_of_plasmon_and_onset": "along c", "lowest_plasmon_eV": 23.37, "interband_onset_eV": 0.7, "reflectance_percent": {"450 nm": 48, "550 nm": 45, "633 nm": 49, "650 nm": 49}, "permittivity_at_633_nm": {"ε1": 6.4, "ε2": 20}, "dip_in_reflectance": {"wavelength_nm": 520, "reflectance_percent": 43}, "interband_ε2": {"0.5 eV": 2.7, "0.75 eV": 8.4, "1 eV": 21, "1.25 eV": 21, "1.5 eV": 21, "2 eV": 20, "3 eV": 16, "5 eV": 12}, "colour_CIELAB": {"L*": 73, "a*": 6, "b*": -2, "C*": 6}, "sunlight_absorbed_by_an_opaque_piece_percent": 50, "daylight_through_a_10_nm_film_percent": 27, "width_of_hyperbolic_range_eV": 0.0, "absorption_of_a_small_sphere_in_water_um2_per_um3": {"400 to 700 nm": 12, "700 to 1350 nm": 4.9}, "mean_interband_ε2_from_800_to_2500_nm": 16}, "ground_state": {"method": "r²SCAN", "program": "dft", "energy_above_hull_meV_per_atom": 0, "magnetic_order": "none"}, "notes_on_the_results": {"notes": ["The free electrons' plasma energy is 4.44 eV (4.0 across c and 5.2 along c). The plasmon is given for light polarised along c, where the crystal conducts best. That polarisation's ε₁ first rises through zero at 0.99 eV, but with an ε₂ of 6.1 that is too damped to count as a plasmon. The lowest zero that is sharp, or has little loss, is the plasmon at 23.37 eV.", "Up to 8 eV, the mean ε₂ of the transitions between bands has local peaks of 22 at 1.2 eV, 19 at 2.8 eV and 15 at 5.8 eV. For light polarised along c, the ε₂ of the transitions between bands first reaches 1 at 0.70 eV. A clear window, in which it stays under 1 just above the plasmon, is looked for only where the plasmon lies under 5 eV.", "At 633 nm, depending on the polarisation, it reflects 46% across c and 56% along c, a contrast of 9 points by the unrounded values.", "Between 0.5 and 5 eV, a small sphere of it in water absorbs with its most prominent peak at 0.94 eV, where its cross-section for each volume is 6.8 μm² per μm³ and ε is −2.9 + 6.1i for the polarisation that absorbs most. By 5 eV that cross-section has risen further, to 26. The sphere's plasmon needs ε₁ near −3.5 and a small ε₂.", "From 6.39 eV to 7.06 eV, ε₁ is negative for one polarisation and positive for another, and that is the widest of several such stretches. But to count as hyperbolic it has to be larger in size than ε₂ in both, and no such range is 0.05 eV wide. Within that stretch it comes nearest at 6.72 eV, where ε is 2.6 + 12i across c and −3.7 + 14i along c."]}, "run_times": {"this_property": ["r²SCAN single point with independent-particle optics (8 atoms, 676 k-points, 54 empty bands): 11 min on 4 vCPUs (AMD EPYC)."]}}